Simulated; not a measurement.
{"material": "amorphous SiO₂/largely crystalline HfO₂ with an oxide layer of 50% Lu and 50% Tl", "family": "dipole layers between amorphous silica and largely crystalline hafnia", "design": {"dopant": "Tl", "codopant": "Lu", "share": 50}, "added_cations_1e14_per_cm2": {"Lu": 3.63, "Tl": 3.63}, "method": "Learned potentials made this structure. NEP89 quenched the two films, and PET-MAD relaxed them, and then, with every mass set to 25 u, melted the middle of the stack at 5000 K, held it at 3200 K for 4.5 ps, cooled it to 1400 K in 9 ps and then to 100 K, and relaxed it. r²SCAN at 500 eV (PAW, Γ point, dipole correction) then relaxed it for up to 12 steps, towards 0.12 eV/Å. Atoms tagged 0 stayed where the potentials put them, and those tagged 2 moved as one body. The undoped stacks' and crystalline oxides' values were calculated beforehand in the DFT code, with the same PAW files. A threshold shift is the vacuum step of a blank, which is the same stack with a layer of HfO₂, less this stack's.", "check_against_measurements": "This method missed its check: for six elements, differences between mean shifts were 0.32 V off, where 0.25 was allowed and predicting no change gives 0.44. That supports a large change's direction, and not its size. The other quantities are unchecked. No measured shift was compared for Lu. No measured shift was compared for Tl.", "limits": "There is no silicon channel, gate metal or fixed charge, and the layer was put at the interface by hand. The potentials have no explicit long-range electrostatics. PET-MAD's energies favour large dipoles more than r²SCAN's do, so it probably exaggerates differences between layers. The slab's free faces can set its gap. The melt's height is fixed by an assumed volume for each oxide, which the added thickness mostly repeats.", "note": "This is one small glass. Its step scatters from glass to glass by 0.6 to 1.2 V, depending on the layer, so only the mean of many is a prediction. A state's shares are as the DFT code divides it among the atoms, and another division would give other shares.", "zero_of_the_shifts": "The blank only adds HfO₂ to HfO₂, which should shift nothing, yet its vacuum step lies 0.26 ± 0.05 V from that of the stack with no layer, for an unknown cause. So the zero of these shifts is unsure by about that much, and those from the blank were mostly more negative than the measured ones.", "threshold_shift_of_all_cells_V": {"mean": -0.734, "standard_error": 0.084, "cells": 125, "mean_from_the_stack_with_no_layer": -0.454}, "r2SCAN": {"vacuum_step_hafnia_less_silica_eV": -0.347, "slab_gap_eV": 3.637, "highest_filled_state_shares": {"Si": 0.01, "O": 0.62, "Hf": 0.03, "Lu": 0.03, "Tl": 0.3}, "lowest_empty_state_shares": {"Si": 0.01, "O": 0.38, "Hf": 0.21, "Lu": 0.02, "Tl": 0.37}, "threshold_shift_V": -1.161, "largest_force_left_eV_per_angstrom": 0.101, "dopants": {"Lu": {"effective_coordination_number": 5.37, "oxygen_bond_angstrom": 2.206, "share_of_its_oxygens_on_Si": 0.41, "share_of_its_oxygens_on_Hf": 0.64}, "Tl": {"effective_coordination_number": 3.95, "oxygen_bond_angstrom": 2.665, "share_of_its_oxygens_on_Si": 0.68, "share_of_its_oxygens_on_Hf": 0.37}}, "Si_O_Si_bridges": 43, "oxygens_on_one_Si": 10, "O_O_bonds": 0}, "structure_from_the_learned_potentials": {"cell_angstrom": [10.5, 10.5, 29.0], "elements": "Si O O O O O O Si O Si O O Si O Si Si O O O O O O O Si O Si Si Si O Si O O Si O Si O O O Si Si O O O O O O Si Si O O O O O O Si Si O O O O O Si Si O O O O Si O Si O Si O Hf Hf O Hf Hf Hf O O Hf Hf O O Hf Hf O Hf O O O O O O O Hf O Hf Hf O O O Hf O O O O O O Hf O O Hf O O O Hf O O O Hf O O O Hf O Hf O O O O O O O Hf Hf O Hf Hf O O O O Lu O O O Lu Lu Tl Tl Lu O Tl O Tl O O O", "tags": "0001010101010001011001101010100111000001011010011110001100101100101111101222212122212212112121222111122122112211111112222221122111212121122121111111111111111111", "positions_angstrom": [[4.192, 7.309, 6.175], [10.113, 2.678, 6.851], [5.676, 0.878, 5.053], [3.899, 5.146, 11.97], [7.445, 2.252, 6.558], [3.771, 7.722, 12.43], [2.158, 2.069, 6.329], [4.586, 8.946, 11.691], [2.629, 6.923, 5.947], [0.183, 3.103, 14.849], [1.363, 6.406, 8.275], [2.154, 6.571, 10.655], [7.486, 5.762, 8.509], [6.693, 7.176, 8.396], [5.198, 10.013, 5.872], [8.783, 0.225, 9.632], [8.448, 8.192, 6.308], [8.032, 5.587, 10.064], [10.181, 7.336, 9.973], [10.499, 6.681, 5.908], [5.989, 3.708, 5.185], [3.558, 3.303, 10.152], [1.733, 8.95, 9.689], [3.377, 1.341, 7.125], [9.581, 1.81, 17.749], [1.363, 6.176, 6.648], [8.673, 1.401, 16.388], [5.959, 2.256, 5.935], [6.067, 9.189, 12.362], [1.162, 3.162, 7.011], [6.44, 9.789, 6.893], [9.644, 6.0, 12.134], [1.256, 7.375, 9.598], [10.327, 0.093, 9.881], [8.837, 1.728, 7.156], [5.156, 6.067, 5.815], [8.263, 9.516, 8.711], [6.666, 4.734, 7.555], [5.213, 7.354, 9.013], [0.118, 5.924, 13.451], [4.788, 8.552, 5.269], [5.944, 3.696, 10.933], [4.866, 5.824, 9.629], [4.737, 2.256, 7.035], [7.91, 0.111, 11.004], [1.644, 3.34, 8.566], [6.424, 5.077, 5.961], [7.657, 9.296, 12.028], [0.996, 9.78, 12.171], [9.356, 2.165, 15.108], [10.137, 4.519, 14.144], [8.926, 6.031, 7.826], [8.643, 1.626, 8.763], [3.774, 10.405, 6.541], [4.618, 4.517, 10.644], [8.982, 6.721, 10.84], [4.245, 7.67, 7.772], [7.83, 5.786, 5.46], [4.979, 8.468, 10.148], [1.404, 4.589, 6.324], [10.266, 6.986, 14.605], [1.181, 10.203, 10.657], [8.938, 6.659, 6.315], [8.978, 0.225, 6.543], [0.617, 3.72, 16.301], [2.813, 1.052, 8.622], [1.7, 6.04, 13.123], [2.397, 2.316, 9.607], [1.783, 1.345, 10.783], [2.886, 6.402, 12.077], [7.998, 7.919, 11.234], [8.029, 9.513, 7.101], [7.85, 6.926, 19.64], [9.524, 1.535, 23.52], [4.276, 9.368, 22.42], [0.778, 7.929, 23.944], [6.025, 1.533, 23.521], [0.81, 3.16, 18.324], [9.524, 6.784, 23.519], [4.316, 9.584, 20.151], [2.526, 8.252, 22.127], [7.774, 9.371, 22.423], [2.526, 6.781, 23.516], [2.516, 7.246, 18.361], [0.772, 5.489, 23.886], [0.775, 4.118, 22.418], [9.599, 5.745, 19.852], [7.77, 5.491, 23.893], [9.458, 0.502, 19.746], [0.702, 9.688, 20.368], [7.776, 2.683, 23.947], [2.497, 4.436, 18.298], [6.026, 3.004, 22.131], [0.796, 6.936, 20.307], [7.776, 7.932, 23.947], [4.275, 7.93, 23.945], [7.774, 4.121, 22.421], [3.634, 0.865, 14.884], [2.662, 0.122, 16.391], [6.156, 0.326, 19.832], [7.817, 9.67, 20.333], [2.525, 3.001, 22.126], [4.273, 2.68, 23.945], [4.304, 8.355, 18.453], [7.77, 0.242, 23.895], [9.513, 0.282, 21.936], [10.026, 6.897, 18.113], [3.792, 10.316, 11.823], [0.778, 2.68, 23.944], [2.521, 0.277, 21.934], [2.529, 5.81, 19.857], [4.022, 9.174, 16.625], [4.347, 6.818, 20.04], [4.112, 3.251, 18.567], [4.156, 4.291, 20.278], [1.211, 2.383, 13.897], [7.684, 1.66, 19.564], [0.776, 9.368, 22.419], [9.524, 8.256, 22.132], [6.02, 0.281, 21.935], [0.772, 0.239, 23.888], [4.275, 4.119, 22.418], [2.522, 5.527, 21.934], [6.222, 9.62, 18.23], [7.756, 4.438, 20.181], [6.026, 6.781, 23.52], [6.019, 5.53, 21.933], [6.076, 5.798, 19.734], [2.16, 9.751, 18.255], [0.809, 4.383, 20.218], [4.276, 0.238, 23.891], [7.816, 4.728, 16.626], [6.026, 8.254, 22.132], [2.579, 1.884, 17.774], [9.513, 5.531, 21.934], [7.774, 3.408, 18.174], [0.803, 8.342, 18.85], [9.525, 3.005, 22.132], [2.525, 1.532, 23.518], [7.827, 8.328, 18.102], [4.275, 5.488, 23.89], [9.622, 4.362, 18.354], [5.841, 4.221, 18.293], [0.634, 1.724, 19.758], [2.503, 0.597, 19.812], [8.514, 9.483, 13.328], [7.227, 2.03, 16.794], [8.564, 10.341, 16.152], [9.713, 9.081, 14.935], [9.575, 5.732, 16.368], [5.879, 10.178, 15.107], [8.072, 3.35, 11.902], [2.219, 0.648, 13.304], [4.567, 1.626, 19.558], [5.476, 1.264, 10.108], [9.566, 9.468, 18.414], [6.044, 6.068, 15.696], [8.256, 7.636, 16.309], [1.177, 10.079, 15.199], [5.891, 7.081, 18.046]]}, "structure_after_r2SCAN": {"cell_angstrom": [10.5, 10.5, 29.0], "elements": "Si O O O O O O Si O Si O O Si O Si Si O O O O O O O Si O Si Si Si O Si O O Si O Si O O O Si Si O O O O O O Si Si O O O O O O Si Si O O O O O Si Si O O O O Si O Si O Si O Hf Hf O Hf Hf Hf O O Hf Hf O O Hf Hf O Hf O O O O O O O Hf O Hf Hf O O O Hf O O O O O O Hf O O Hf O O O Hf O O O Hf O O O Hf O Hf O O O O O O O Hf Hf O Hf Hf O O O O Lu O O O Lu Lu Tl Tl Lu O Tl O Tl O O O", "tags": "0001010101010001011001101010100111000001011010011110001100101100101111101222212122212212112121222111122122112211111112222221122111212121122121111111111111111111", "positions_angstrom": [[4.192, 7.309, 6.175], [10.113, 2.678, 6.851], [5.676, 0.878, 5.053], [3.992, 5.156, 11.925], [7.445, 2.252, 6.558], [3.826, 7.738, 12.411], [2.158, 2.069, 6.329], [4.642, 8.96, 11.684], [2.629, 6.923, 5.947], [0.438, 3.221, 14.765], [1.363, 6.406, 8.275], [2.245, 6.604, 10.599], [7.486, 5.762, 8.509], [6.693, 7.176, 8.396], [5.198, 10.013, 5.872], [8.779, 0.227, 9.636], [8.448, 8.192, 6.308], [8.047, 5.6, 10.062], [10.214, 7.355, 9.965], [10.499, 6.681, 5.908], [5.989, 3.708, 5.185], [3.582, 3.302, 10.125], [1.736, 8.979, 9.69], [3.377, 1.341, 7.125], [9.938, 1.942, 17.667], [1.363, 6.176, 6.648], [8.996, 1.519, 16.352], [5.959, 2.256, 5.935], [6.107, 9.185, 12.386], [1.162, 3.162, 7.011], [6.44, 9.789, 6.893], [9.685, 6.017, 12.1], [1.287, 7.396, 9.587], [10.318, 0.097, 9.918], [8.837, 1.728, 7.156], [5.156, 6.067, 5.815], [8.263, 9.516, 8.711], [6.666, 4.734, 7.555], [5.213, 7.354, 9.013], [0.216, 5.98, 13.369], [4.788, 8.552, 5.269], [5.998, 3.684, 10.831], [4.878, 5.817, 9.585], [4.737, 2.256, 7.035], [7.907, 0.118, 11.008], [1.644, 3.34, 8.566], [6.424, 5.077, 5.961], [7.691, 9.299, 12.034], [1.046, 9.815, 12.204], [9.662, 2.23, 15.037], [10.265, 4.604, 14.115], [8.926, 6.031, 7.826], [8.643, 1.626, 8.763], [3.774, 10.405, 6.541], [4.665, 4.506, 10.593], [9.004, 6.737, 10.816], [4.245, 7.67, 7.772], [7.83, 5.786, 5.46], [5.015, 8.473, 10.143], [1.404, 4.589, 6.324], [10.456, 7.098, 14.486], [1.185, 10.217, 10.68], [8.938, 6.659, 6.315], [8.978, 0.225, 6.543], [0.939, 3.837, 16.193], [2.813, 1.052, 8.622], [1.791, 6.012, 13.033], [2.409, 2.32, 9.603], [1.793, 1.355, 10.776], [2.978, 6.411, 12.02], [8.022, 7.934, 11.217], [8.029, 9.513, 7.101], [8.229, 7.106, 19.562], [9.893, 1.729, 23.442], [4.645, 9.562, 22.341], [1.147, 8.123, 23.865], [6.394, 1.727, 23.442], [1.179, 3.333, 18.234], [9.893, 6.978, 23.44], [4.675, 9.77, 20.066], [2.895, 8.446, 22.048], [8.143, 9.565, 22.344], [2.895, 6.975, 23.438], [2.893, 7.455, 18.306], [1.141, 5.683, 23.807], [1.144, 4.312, 22.339], [9.976, 5.912, 19.774], [8.139, 5.685, 23.814], [9.836, 0.678, 19.68], [1.071, 9.872, 20.294], [8.145, 2.877, 23.868], [2.853, 4.626, 18.211], [6.395, 3.198, 22.052], [1.159, 7.12, 20.246], [8.146, 8.127, 23.868], [4.644, 8.124, 23.866], [8.143, 4.315, 22.342], [3.844, 1.052, 14.763], [2.955, 0.294, 16.317], [6.521, 0.523, 19.759], [8.171, 9.848, 20.25], [2.894, 3.195, 22.047], [4.642, 2.874, 23.866], [4.698, 8.535, 18.381], [8.139, 0.436, 23.816], [9.882, 0.476, 21.857], [10.42, 7.046, 18.036], [3.86, 10.341, 11.769], [1.147, 2.874, 23.866], [2.89, 0.471, 21.856], [2.893, 6.001, 19.778], [4.362, 9.398, 16.57], [4.726, 7.002, 19.958], [4.478, 3.448, 18.487], [4.513, 4.475, 20.196], [1.443, 2.56, 13.741], [8.059, 1.838, 19.5], [1.145, 9.562, 22.34], [9.893, 8.45, 22.053], [6.39, 0.475, 21.856], [1.141, 0.433, 23.809], [4.644, 4.313, 22.339], [2.891, 5.721, 21.855], [6.575, 9.811, 18.158], [8.122, 4.624, 20.106], [6.394, 6.975, 23.441], [6.388, 5.724, 21.854], [6.453, 5.981, 19.661], [2.434, 9.961, 18.152], [1.179, 4.571, 20.132], [4.645, 0.432, 23.812], [8.158, 4.877, 16.544], [6.395, 8.448, 22.053], [2.943, 2.07, 17.683], [9.882, 5.725, 21.855], [8.124, 3.58, 18.103], [1.155, 8.516, 18.782], [9.894, 3.2, 22.053], [2.894, 1.726, 23.439], [8.174, 8.523, 18.048], [4.644, 5.682, 23.811], [9.978, 4.51, 18.278], [6.206, 4.406, 18.232], [1.005, 1.912, 19.667], [2.874, 0.774, 19.722], [8.577, 9.482, 13.315], [7.56, 2.172, 16.752], [8.86, 10.458, 16.116], [9.949, 9.196, 14.84], [9.916, 5.87, 16.316], [6.172, 10.535, 15.079], [8.046, 3.394, 12.016], [2.368, 0.725, 13.269], [4.935, 1.818, 19.465], [5.525, 1.26, 10.034], [9.919, 9.632, 18.362], [6.482, 6.351, 15.571], [8.614, 7.79, 16.258], [1.446, 10.22, 15.14], [6.272, 7.264, 17.966]]}, "run_times": ["melt and quench of 2 cells with the learned potential PET-MAD, 64 runs (160 atoms): 1,968 to 5,215 s each on 4 vCPUs (AMD EPYC, Intel Xeon).", "r²SCAN relaxation, 125 runs (160 atoms): 128 to 1,288 s each on 16 vCPUs (AMD EPYC, Intel Xeon).", "HSE06 single point, 4 runs (160 atoms): 514 to 918 s each on 16 vCPUs (AMD EPYC, Intel Xeon)."]}